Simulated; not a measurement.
{"formula": "Rb3NaV2Br9", "space_group": "C2/m", "property": "relaxed structure and formation energy", "method": {"name": "r²SCAN+U+rVV10 (U = 1 eV on V)", "program": "dft", "known_error": "On oxides and halides with a U in our tests, it missed measured formation enthalpies by 0.03 eV per atom and volumes by 2% on average. Its competing phases and elements may have used any of our builds. Put on one zero, their energies agreed within 0.13 meV per atom in nine of ten, but about one magnetic run in fifty ended in another state."}, "notes": ["A learned potential took the relaxation's first steps, and DFT finished it. No distortion of lower symmetry was looked for, except any that an order of spins or orbitals brings, so the crystal may be unstable against one.", "The hull is built from a list of measured and predicted phases of these elements, in the same method. Most of those were relaxed by a learned potential and then loosely by DFT, which in a few left the potential's cell as it was.", "The energies of the metals with a U, and of O₂, F₂ and Cl₂, each have a shift that is fitted to measured formation enthalpies.", "A label such as Rb1 counts that element's sites, in the structure's order.", "The formation energy is relative to bcc Rb, bcc Na, V's fitted energy and solid Br₂.", "Our list of phases has no other structure of this formula, so none was compared.", "Its gap is called direct or indirect in the zone of the magnetic cell, which is twice as large as the crystal's primitive cell and folds its bands.", "In our tests on five chlorides and bromides, the gap in r²SCAN with a U was up to 1.5 eV too narrow.", "r²SCAN+U+rVV10 can choose the wrong magnetic order, or give one to a crystal that really has none.", "With a U, an order of the d orbitals can distort a crystal far more than it really does."], "caution": "Some of these results are doubtful; see the notes after them.", "values": {"formation_energy_eV_per_atom": -1.544, "energy_above_hull_meV_per_atom": 47, "band_gap_eV": 0.09, "gap_is_direct": true, "least_direct_gap_eV": 0.09, "density_g_per_cm3": 4.05, "volume_Å3_per_atom": 30.08, "magnetic_order": "antiferromagnetic", "kind_of_order_is_decided_in_this_method": false, "net_moment_μB_per_formula_unit": 0.0, "dimensions_of_bonding": 3, "is_polar": false, "nearest_neighbours_Å": {"V–Br": 2.52, "Na–Br": 2.79, "Rb–Br": 3.71}, "neighbours": {"Rb1": "12 Br (6 at 3.71, 4 at 3.74 and 2 at 3.77 Å) [RbBr₁₂ cuboctahedron]", "Rb2": "12 Br at 3.74 to 3.85 Å [RbBr₁₂ cuboctahedron]", "Na": "6 Br (2 at 2.79 and 4 at 2.80 Å) [NaBr₆ octahedron]", "V": "6 Br at 2.52 to 2.67 Å [VBr₆ octahedron]", "Br1 and Br2": "2 V at 2.61 to 2.67 Å (180° apart) and 4 Rb at 3.74 to 3.85 Å", "Br3 and Br4": "1 V at 2.52 to 2.54 Å, 1 Na at 2.79 to 2.80 Å and 4 Rb at 3.71 to 3.78 Å"}, "lowest_mixture_of_other_formulas": [{"formula": "Rb3V2Br9", "space_group": "P6_3/mmc", "share_of_atoms": 0.467, "formation_energy_eV_per_atom": -1.499, "structure_is_from": "the Materials Project"}, {"formula": "RbVBr3", "space_group": "P6_3/mmc", "share_of_atoms": 0.333, "formation_energy_eV_per_atom": -1.558, "structure_is_from": "the Materials Project"}, {"formula": "NaBr", "space_group": "Fm-3m", "share_of_atoms": 0.133, "formation_energy_eV_per_atom": -1.8, "structure_is_from": "the Materials Project"}, {"formula": "RbBr", "space_group": "Pm-3m", "share_of_atoms": 0.067, "formation_energy_eV_per_atom": -1.985, "structure_is_from": "the Materials Project"}], "energy_above_that_mixture_meV_per_atom": 47}, "structure": {"cell": {"a": 12.93, "b": 7.538, "c": 9.259, "beta": 90.49}, "sites": [["Rb", "2a", 0, 0, 0], ["Rb", "4i", 0.3325, 0, 0.342], ["Na", "2c", 0, 0, 0.5], ["V", "4i", 0.3349, 0, 0.8352], ["Br", "2b", 0, 0.5, 0], ["Br", "4e", 0.25, 0.25, 0], ["Br", "4i", 0.1729, 0, 0.6822], ["Br", "8j", 0.0863, 0.2589, 0.3203]], "relaxed_in": "r²SCAN+U+rVV10 (U = 1 eV on V)", "before_relaxation": {"source": "a calculated one from the Alexandria database", "space_group": "P-3m1", "cell": {"a": 7.628, "c": 9.452}, "sites": [["Rb", "1a", 0, 0, 0], ["Rb", "2d", "1/3", "2/3", 0.3372], ["Na", "1b", 0, 0, 0.5], ["V", "2d", "1/3", "2/3", 0.8369], ["Br", "3e", 0.5, 0, 0], ["Br", "6i", 0.175, 0.825, 0.6842]]}}, "notes_on_the_results": {"notes": ["The crystal's relaxation began in space group P-3m1 with 15 atoms in the primitive cell, and didn't keep that symmetry.", "Through its 6 Br, Na shares corners with 6 V. Through its 6 Br, V shares corners with 3 Na and 3 V (V–Br–V 180°). That count leaves out Rb.", "The RbBr in the mixture lies 3 meV per atom below its usual form, which is in space group Fm-3m (COD 9009737).", "The magnetic order is undecided, since a last start reached a state below the one that is given, and no other orders were tried there.", "Relaxed from bonds that are long and short in turn from ion to ion, which the starting structure's symmetry forbids, the crystal reaches a state with parallel spins that lies 3.8 meV per V below the state that is given. That shifts atoms by up to 0.42 Å, and the gain includes any tilts or other moves that come with it. So it would distort, and the values are the undistorted crystal's.", "Occupations of the d shells' natural orbitals, out of 1 for each spin, with U = 1 eV on V: V, majority 0.99 × 2, 0.59, 0.23, 0.22 and minority 0.18, 0.17, 0.06, 0.05 × 2.", "The electrons with a U may settle in several states, and this is the lowest that a search found in this cell. The orbitals with a U have less symmetry than the starting structure, and the atoms were free to follow."]}, "run_times": {"relaxation_and_ground_state": ["The learned potential PET-OMat, first guess at the structure, which DFT may not use (15 atoms): 8 s on 4 vCPUs (Intel Xeon).", "r²SCAN+U+rVV10 single point, 4 runs (15 atoms): from 20 s (18 k-points, spin-polarised) to 25 s (36 k-points, spin-polarised, light settings) on 4 vCPUs (Intel Xeon), summing to 91 s.", "r²SCAN+U+rVV10 single point, 24 runs (spin-polarised): from 11 s (15 atoms, 4×4×4 k-mesh, light settings) to 2.3 min (30 atoms, 120 k-points) on 16 vCPUs (Intel Xeon), summing to 19 min.", "r²SCAN+U+rVV10 search for the lowest filling of the orbitals, 3 runs (spin-polarised, light settings): from 1.8 min to 44 min (both of those: 30 atoms, 4 k-points) on 4 vCPUs (Intel Xeon), summing to 54 min.", "r²SCAN+U+rVV10 search for the lowest filling of the orbitals (30 atoms, 4 k-points, spin-polarised, light settings): 3.7 min on 16 vCPUs (Intel Xeon).", "r²SCAN+U+rVV10 relaxation, 5 runs (spin-polarised): from 28 s (15 atoms, 100 k-points, 5 steps) to 2.7 min (30 atoms, 45 k-points, 8 steps) on 16 vCPUs (Intel Xeon), summing to 8.7 min.", "r²SCAN+U+rVV10 single point with band energies, 2 runs (30 atoms, 144 k-points, spin-polarised): 2.8 min (bands at 90 k-points) and 3.1 min (bands at 27 k-points) on 16 vCPUs (Intel Xeon).", "Together these used 14 vCPU-hours."]}}